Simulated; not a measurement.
{"formula": "Sr2TiNbO6", "space_group": "P4/mmm", "property": "magnetic moments under pressure", "method": {"name": "r²SCAN+U (U = 1.4 eV on Ti), from cells of slightly less and more volume with the shape and atoms relaxed, at 0 K", "program": "dft", "known_error": "In our tests of r²SCAN on three strongly magnetic metals, the net moment's fall with pressure was within 12% of the measured one in two of them, but three times too small in YFe₂, and in 29 crystals whose d ln m/d ln V was 1 or more, another meta-GGA found no magnetic order in half, and typically differed by a factor of two in the rest."}, "notes": ["The remaining notes are on the crystal's structure and ground state.", "r²SCAN+U can choose the wrong magnetic order, or give one to a crystal that really has none."], "caution": "The crystal's structure or ground state is in some doubt; see the notes after the results.", "values": {"log_moment_slope_with_log_volume": null, "hydrostatic_bulk_modulus_GPa": 186}, "structure": {"cell": {"a": 3.98, "c": 7.952}, "sites": [["Sr", "2g", 0, 0, 0.2347], ["Ti", "1c", 0.5, 0.5, 0], ["Nb", "1d", 0.5, 0.5, 0.5], ["O", "2e", 0, 0.5, 0.5], ["O", "2f", 0, 0.5, 0], ["O", "2h", 0.5, 0.5, 0.2481]], "relaxed_in": "r²SCAN+U (U = 1.4 eV on Ti)", "starting_structure": "a calculated one from the Alexandria database"}, "ground_state": {"method": "r²SCAN+U", "program": "dft", "energy_above_hull_meV_per_atom": 5, "magnetic_order": "ferromagnetic", "kind_of_order_is_decided_in_this_method": false}, "notes_on_the_results": {"notes": ["With 2% less and more volume (steps of 0.02 in ln V), and the shape and atoms relaxed, in the same magnetic order, the pressure changes by +3.88 and −3.55 GPa, which is a bulk modulus of 186 GPa. Each 1% of volume changes a by 0.33% and c by 0.34%.", "The moments are too weak for a slope, at 0.033 μB per atom. From the squeezed cell to the stretched one, the integral of the spin density's size is 0.028, 0.033 and 0.038 μB per atom.", "The remaining notes are on the crystal's structure and ground state.", "The crystal lies 5 meV per atom above another structure of this formula, one from Alexandria in space group C2/m.", "The magnetic order is undecided, since the lowest states are too close to rank with confidence.", "The crystal comes out as a metal with its U, which suits insulators: a U favours moments, and an order of charges or orbitals that would open a gap can be missed."]}, "run_times": {"this_property": ["r²SCAN+U relaxation in a fixed cell, 5 runs (10 atoms, 810 k-points, spin-polarised): from 11 s (3 steps) to 53 s (4 steps) on 16 vCPUs, summing to 2.5 min."]}}